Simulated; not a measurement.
{"formula": "K2(H6TeO6)(SeO4)", "space_group": "C2/c", "property": "surface energy and band edges", "of": {"face": "(1 1 1)", "termination": "KH2, with K at 0.40 Å beneath it as cut"}, "method": {"name": "r²SCAN on a slab, with HSE06 for the band edges that are marked so", "program": "dft", "known_error": "In our tests on ten faces, ionisation energies were on average 0.4 eV off in HSE06 and 0.8 in r²SCAN, and up to 1.1 and 1.7 too low (MgO), and seven faces' affinities 0.3 and 0.4 eV off on average, and up to 0.9 and 1.2; the surface energy is untested."}, "notes": ["The band edges are the crystal's own, and leave out the face's states in the gap.", "The cut parts a slightly buckled plane of atoms, and a face that ends in the whole plane can have very different values.", "The cut breaks 13.9 K–O (2.78 to 3.07 Å) bonds per nm², besides 4.0 H···O (1.65 to 1.72 Å) hydrogen bonds, for the two new faces together.", "The slab is bare and stoichiometric. A learned potential (PET-OMat) chose its cut and starting positions, from which r²SCAN relaxed it, with its middle held. A reconstruction may have been missed.", "The values leave out spin–orbit coupling.", "The remaining notes are on the crystal's structure and ground state.", "The gap in r²SCAN is typically 20 to 30% too narrow, by our tests."], "caution": "Some of these results are doubtful; see the notes after them.", "values": {"surface_energy_J_per_m2": 0.28, "ionisation_energy_eV": 6.68, "electron_affinity_eV": 2.21, "ionisation_energy_hse06_eV": 7.58, "electron_affinity_hse06_eV": 1.87, "gap_at_face_eV": 4.28, "filled_surface_states_above_valence_top_eV": 0.18, "tensile_surface_stress_averaged_over_directions_N_per_m": 0.2, "outer_atoms_move_out_from_slab_middle_A": {"K": -0.52, "H": {"least": -0.81, "greatest": -0.43}}}, "structure": {"cell": {"a": 11.575, "b": 6.424, "c": 13.758, "beta": 106}, "sites": [["K", "8f", 0.1512, 0.196, 0.6395], ["H", "8f", 0.0952, 0.4823, 0.4326], ["H", "8f", 0.1059, 0.0152, 0.8926], ["H", "8f", 0.1616, 0.3007, 0.1399], ["Te", "4c", 0.25, 0.25, 0], ["Se", "4e", 0, 0.2876, 0.25], ["O", "8f", 0.034, 0.4342, 0.1629], ["O", "8f", 0.0982, 0.1114, 0.9473], ["O", "8f", 0.1175, 0.1405, 0.3], ["O", "8f", 0.1713, 0.4834, 0.4873], ["O", "8f", 0.2325, 0.2207, 0.1352]], "relaxed_in": "r²SCAN", "starting_structure": "a measured one from the Crystallography Open Database", "slab": {"atoms": 200, "thickness_A": 24.5, "surface_cell": {"a": 6.62, "b": 15.18, "gamma": 89.3}}}, "ground_state": {"method": "r²SCAN", "program": "dft", "energy_above_hull_meV_per_atom": 0, "magnetic_order": "none"}, "notes_on_the_results": {"notes": ["Relaxing moves H atoms by up to 1.8 Å, so the values are of a face that has rearranged, and may no longer end as it was cut."]}, "run_times": {"this_property": ["The learned potential PET-OMat, first guess at the structure, which DFT may not use (40 atoms): 14 s on 4 vCPUs (Intel Xeon).", "The learned potential PET-OMat, screening and relaxations of candidate slabs, 4 runs: from 3.5 min (at most 128 atoms, 1 face) to 19 min (at most 128 atoms, 12 faces) on 16 vCPUs, summing to 37 min.", "r²SCAN relaxation in a fixed cell, 6 runs (6 k-points, cell with vacuum): from 63 s (120 atoms, 7 steps) to 6.2 min (200 atoms, 9 steps) on 16 vCPUs (Intel Xeon), summing to 17 min.", "r²SCAN single point, 12 runs: from 15 s (40 atoms, 40 k-points) to 2.9 min (200 atoms, 8 k-points, cell with vacuum) on 16 vCPUs (Intel Xeon), summing to 12 min.", "r²SCAN single point with band energies, 3 runs (8 k-points, cell with vacuum): from 1.9 min (120 atoms, bands at 17 k-points) to 7.1 min (200 atoms, bands at 14 k-points) on 16 vCPUs (Intel Xeon), summing to 14 min.", "r²SCAN single point with band energies, 2 runs (40 atoms, 15 k-points, bands at 1 k-point): 26 to 27 s each on 4 vCPUs (Intel Xeon).", "HSE06 single point with band energies (40 atoms, 15 k-points, bands at 1 k-point): 30 s on 16 vCPUs (Intel Xeon).", "HSE06 single point, 3 runs (2 k-points, cell with vacuum): from 82 s (80 atoms) to 2.6 min (120 atoms) on 16 vCPUs (Intel Xeon), summing to 6.0 min.", "Together these used 23 vCPU-hours.", "These runs were for 3 cuts of its faces together."]}}